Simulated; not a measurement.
{"property": "adsorption energy", "adsorbate": "MoO2Cl2", "adsorbate_name": "dichlorodioxomolybdenum", "adsorbate_formula": "Cl2MoO2", "surface": "TiN(111), with a full layer of O in the places of the next N, and H on one O in three", "series": ["Adsorption of compounds of Mo on TiN(111), with a full layer of O in the places of the next N, and H on one O in three, changing the ligands", "Adsorption of MoO2Cl2 on the metals, nitrides and oxides that meet in selective deposition, changing the surface", "Adsorption of MoO2Cl2 on TiN(111), changing how the surface is ended"], "definition": "The energy of the slab with one adsorbate, less those of the relaxed clean slab and the free adsorbate, so that a negative one means binding. It has no zero-point, thermal or spin–orbit term.", "method": "Plane-wave PAW DFT, with a dipole correction and Gaussian smearing of 0.2 eV, extrapolated to none. r²SCAN+rVV10 relaxed the slabs at a cutoff of 570 eV with a shifted 2×2 mesh, and their energies are single points with a shifted 3×3 mesh. rev-vdW-DF2 and vdW-DF2 each relaxed the lowest structure and its references again, with no search of its own (so a looser form may be lower in it) and with the slab scaled to its own lattice, at 510 eV (570 for vdW-DF2). The free adsorbate is in a box, at Γ with 0.01 eV of smearing. The DFT code's cutoffs are the middle of a smooth edge, and its single points have its search for lower electronic states. Its runs with the adsorbate are spin-polarised, with a free moment.", "slab": "The slab was cut from the bulk crystal, with 7 atomic layers, of which 4 are Ti. The lowest 3 are held at the bulk's places. A held layer of O covers its back. Its cell has 48 Ti, 36 N, 24 O and 4 H, and one adsorbate on one side, which is 1.08 per nm².", "search": "The learned potential PET-MAD with D3 and another learned potential proposed poses from 208 starts and 72 further moves. DFT took a few steps in 10 trials, and went on to relax 4. The search was for the whole molecule, and didn't look for its reactions, whose products may lie much lower. Starts were put in contact, so a barrier may lie between the gas and a structure here.", "known_errors": "This sort of face wasn't checked against measurements. On others r²SCAN+rVV10 mostly bound small adsorbates too strongly, with mean errors of 23% for atoms, radicals and CO on bare metals, 31% for other molecules there and 41% on bare conducting compounds. Against the RPA on its own structures, on Cu, Ru, Mo and TiN, r²SCAN+rVV10 bound molecules more strongly by 0.42 eV on average (44%, in 38 cases), and atoms and radicals by 0.45 eV (12%, in 17). rev-vdW-DF2 did so by 21% and 13%. In 70 random cases, two searches that were at least as thorough as this one differed by over 0.05 eV in five (by up to 1.2 eV, or about 50%), and in a sixth only one of them found a minimum with the molecule whole. So a lower structure is missed in a few per cent or more. In 25 cases, 1.3 to 2 times the area moved the energy by 0.02 eV on average (1%), and 0.19 at most. On ten metallic faces two more held layers moved CO's and O's energies by 0.06 eV on average (2%), and by 0.13 at most.", "notes": ["The full, ordered layer is an idealised ending."], "adsorption_energy_eV": {"r²SCAN+rVV10": -1.23, "rev-vdW-DF2": -0.99, "vdW-DF2": -1.01}, "agreement": "The 3 functionals agree on the sign. They span 0.24 eV, or 20% of r²SCAN+rVV10's value.", "log10_of_the_desorption_rate_per_s": {"about": "Only an estimate, which takes the binding energy for the barrier. Its prefactor of 1e16 per second is assumed, and could be off by two or three powers of ten. Each 0.1 eV of error in the energy is about another, and r²SCAN+rVV10 mostly binds too strongly, so the true rate is probably higher, and may lie outside the range. A reaction may come first.", "150 °C": {"r²SCAN+rVV10": 1, "range_over_the_functionals": [1, 4]}, "300 °C": {"r²SCAN+rVV10": 5, "range_over_the_functionals": [5, 7]}}, "in_r²SCAN+rVV10": {"geometry": {"about": "A bond here is a distance within 0.4 Å of the sum of two covalent radii, or 0.3 Å with H, and a partial one within about 0.7 Å.", "binding": "Its Mo is near enough to the surface's O for a long or partial bond. It accepts 3 hydrogen bonds.", "bonds_to_the_surface": {"adsorbate Mo (which had bonds to 2 Cl and 2 O) to surface O (which had bonds to 3 Ti)": {"ang": [2.75], "bond_index_ICOBI": [0.09]}}, "hydrogen_bonds_ang": [{"surface O–H···O": 1.49}, {"surface O–H···O": 1.5}, {"surface O–H···Cl": 2.03}], "height_of_its_lowest_O_over_the_outermost_O_ang": 2.25, "its_most_changed_bonds_free_and_adsorbed_ang": {"Mo–Cl": [[2.249, 2.329], [2.249, 2.258]], "Mo–O": [[1.675, 1.727], [1.675, 1.725]]}, "largest_move_in_the_slab_but_for_H_ang": {"O": 0.04}, "shortest_distance_to_its_periodic_images_ang": 7.0}, "parts_of_the_energy_eV": {"straining_the_slab": 0.41, "straining_the_adsorbate": 0.66, "joining_the_two_in_those_shapes": -2.3}, "rVV10's_term_within_the_whole_eV": -0.38, "bader_charges_e": {"net_on_the_adsorbate's_atoms": -0.54, "at_its_closest_bonds_before_and_after": {"adsorbate Mo (which had bonds to 2 Cl and 2 O)": [2.46, 2.36], "surface O (which had bonds to 3 Ti)": [-1.23, -1.26]}}, "dipole_of_the_free_adsorbate_debye": 1.22, "work_function_clean_and_covered_eV": [3.53, 5.49], "moments_muB": {"free_adsorbate": 0.0, "clean_slab": 0.0, "slab_with_the_adsorbate": 0.73, "of_which_on_the_adsorbate_by_hirshfeld": 0.7}, "vibrations": {"about": "Harmonic and unscaled. The slab is fixed. Modes against the surface are rough, and those under 100 cm⁻¹ aren't listed.", "free_per_cm": [1036, 1007, 458, 440, 344, 240, 207, 177, 117], "adsorbed_per_cm": [910, 881, 418, 361, 327, 297, 228, 171, 170], "change_of_zero_point_energy_on_adsorption_eV": 0.01}, "other_relaxed_structures": [{"binding": "1 of its O is bonded to 1 Ti of the surface; its Mo is bonded to 1 O of the surface. It accepts 2 hydrogen bonds. Within the slab 3 Ti–N bonds opened.", "closest_bonds": ["adsorbate O (which had bonds to 1 Mo) to surface Ti (which had 3 N and 3 O among its neighbours), 1.77 Å", "adsorbate Mo (which had bonds to 2 Cl and 2 O) to surface O (which had bonds to 3 Ti), 2.54 Å"], "spin": "Unlike the main structure, this one was calculated without spin, and wasn't tested for a magnetic state.", "energy_from_the_same_zero_eV": -0.59}], "structure": {"about": "In Å, from the slab's nearest atom, with z along the outward normal.", "cell_ang": [[10.347, 0.0, 0.0], [-5.174, 8.961, 0.0], [0.0, 0.0, 31.0]], "adsorbate": ["Mo -0.24 2.51 1.71", "O -0.07 0.86 1.22", "O -1.60 3.44 1.22", "Cl 1.76 3.70 1.85", "Cl -0.50 2.35 3.95"], "nearest_atoms_of_the_slab": ["H 0.00 0.00 0.00", "H -2.30 3.97 0.00", "H 2.51 4.10 0.00", "O 0.06 -0.29 -0.98", "O -2.52 4.17 -0.98", "O 0.07 2.69 -1.01", "O 2.65 4.17 -0.97", "O -2.51 1.19 -1.07", "Ti -1.62 2.63 -2.09", "Ti 0.96 1.25 -2.07", "O 2.65 1.20 -1.07", "O 0.06 5.66 -1.07", "Ti -1.72 -0.30 -2.06"]}}, "as_the_other_functionals_relaxed_it": {"rev-vdW-DF2": {"lattice_longer_by_percent": 0.1, "binding": "No atom of it is within bonding distance of the surface. It accepts 3 hydrogen bonds.", "distance_from_its_Mo_to_O_ang": 3.01}, "vdW-DF2": {"lattice_longer_by_percent": 2.5, "binding": "No atom of it is within bonding distance of the surface. It accepts 3 hydrogen bonds.", "distance_from_its_Mo_to_O_ang": 3.24}}, "orbital_levels_from_the_vacuum_eV": {"about": "An empty level within 1.2 eV of the vacuum is left out.", "r²SCAN+rVV10": {"free_adsorbate": {"highest_filled": -8.68, "lowest_empty": -4.51}}}, "runs_below": "They are those on the slab with its adsorbate, and any that ran out of memory. The references' had like inputs, and are left out with their warnings. The first steps were stopped after six on purpose, which the DFT code can call a failure.", "run_times": ["relaxations with a learned potential, and not DFT, 2 runs (117 atoms): 3 to 32 s each on one shared H100.", "anneals by molecular dynamics, and relaxations with a learned potential, and not DFT (117 atoms): 34 s on one shared H100.", "search for poses with the learned potential PET-MAD-S 1.6.0 and D3 (117 atoms): 937 s on 16 vCPUs (AMD EPYC).", "r²SCAN+rVV10 first steps from several poses in the DFT code, 3 runs (117 atoms): 368 to 1,102 s each on 8 vCPUs (AMD EPYC, Intel Xeon).", "r²SCAN+rVV10 relaxation, 5 runs (117 atoms): 119 to 692 s each on 8 vCPUs (AMD EPYC).", "r²SCAN+rVV10 forces at displaced structures, for vibrations, in the DFT code (117 atoms): 1,778 s on 8 vCPUs (AMD EPYC).", "r²SCAN+rVV10 single point (117 atoms): 1,328 s on 16 vCPUs (AMD EPYC).", "run in the DFT code that needed more memory: 588 s on 16 vCPUs (AMD EPYC).", "r²SCAN+rVV10 single point (117 atoms): 541 s on 32 vCPUs (AMD EPYC).", "r²SCAN+rVV10 single point (117 atoms): 528 s on 8 vCPUs (AMD EPYC).", "run in the DFT code that needed more memory, 3 runs: 204 to 450 s each on 8 vCPUs (AMD EPYC).", "rev-vdW-DF2 relaxation (117 atoms): 294 s on 8 vCPUs (AMD EPYC).", "rev-vdW-DF2 single point (117 atoms): 314 s on 16 vCPUs (AMD EPYC).", "vdW-DF2 relaxation (117 atoms): 215 s on 16 vCPUs (AMD EPYC).", "vdW-DF2 single point (117 atoms): 400 s on 16 vCPUs (AMD EPYC).", "r²SCAN+rVV10 forces at displaced structures, for vibrations, in the DFT code (117 atoms): 2,925 s on 16 vCPUs (AMD EPYC)."]}